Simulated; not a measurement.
{"formula": "Hg2CdO2(SO4)", "space_group": "P-1", "property": "electric field gradients and quadrupole couplings", "method": {"name": "r²SCAN", "program": "dft", "known_error": "These runs use's own PAW data, which differ from the ground state's."}, "notes": ["The gradients are for atoms at rest. Vzz is the tensor's principal value of largest size. A coupling is the size of eQVzz/h, for the isotope's tabulated quadrupole moment Q (Stone, IAEA, INDC(NDS)-0833, 2021). A site's number counts its element's sites in the structure's order.", "Spin–orbit coupling is left out, which can move the gradients at and beside Hg. In our tests it moved some heavy elements' by next to nothing, and Bi's in Bi₂Se₃ by over half.", "The remaining notes are on the crystal's structure and ground state.", "The gap of an oxide of Zn, Cd, In or tetravalent Sn in r²SCAN is often half the real one."], "caution": "Some of these results are doubtful; see the notes after them.", "values": {"sites": {"Hg1": {"Vzz_1e21_V_per_m2": -61.7, "asymmetry": 0.09, "Vzz_axis": "towards a neighbouring O", "isotope": "201Hg", "quadrupole_coupling_size_MHz": 577, "highest_NQR_line_MHz": 289}, "Hg2": {"Vzz_1e21_V_per_m2": -59.5, "asymmetry": 0.26, "Vzz_axis": "towards a neighbouring O", "isotope": "201Hg", "quadrupole_coupling_size_MHz": 557, "highest_NQR_line_MHz": 281}, "Cd": {"Vzz_1e21_V_per_m2": -4.45, "asymmetry": 0.81}, "S": {"Vzz_1e21_V_per_m2": -1.12, "asymmetry": 0.36, "isotope": "33S", "quadrupole_coupling_size_MHz": 1.89, "highest_NQR_line_MHz": 0.964}, "O1": {"Vzz_1e21_V_per_m2": 13.5, "asymmetry": 0.08, "isotope": "17O", "quadrupole_coupling_size_MHz": 8.37, "highest_NQR_line_MHz": 2.51}, "O2": {"Vzz_1e21_V_per_m2": -14.2, "asymmetry": 0.49, "isotope": "17O", "quadrupole_coupling_size_MHz": 8.76, "highest_NQR_line_MHz": 2.52}, "O3": {"Vzz_1e21_V_per_m2": 13.3, "asymmetry": 0.23, "isotope": "17O", "quadrupole_coupling_size_MHz": 8.26, "highest_NQR_line_MHz": 2.45}, "O4": {"Vzz_1e21_V_per_m2": 12.6, "asymmetry": 0.08, "isotope": "17O", "quadrupole_coupling_size_MHz": 7.81, "highest_NQR_line_MHz": 2.34}, "O5": {"Vzz_1e21_V_per_m2": 13.6, "asymmetry": 0.2, "isotope": "17O", "quadrupole_coupling_size_MHz": 8.42, "highest_NQR_line_MHz": 2.51}, "O6": {"Vzz_1e21_V_per_m2": -9.56, "asymmetry": 0.78, "isotope": "17O", "quadrupole_coupling_size_MHz": 5.92, "highest_NQR_line_MHz": 1.62}}}, "structure": {"cell": {"a": 6.803, "b": 7.216, "c": 7.41, "alpha": 73.37, "beta": 66.46, "gamma": 63.3}, "sites": [["Hg", "2i", 0.1577, 0.3605, 0.2851], ["Hg", "2i", 0.3401, 0.6358, 0.7162], ["Cd", "2i", 0.3313, 0.1297, 0.7226], ["S", "2i", 0.2066, 0.8661, 0.195], ["O", "2i", 0.0352, 0.104, 0.6753], ["O", "2i", 0.1478, 0.4703, 0.7644], ["O", "2i", 0.2069, 0.0645, 0.0617], ["O", "2i", 0.3059, 0.691, 0.0806], ["O", "2i", 0.3439, 0.8203, 0.3274], ["O", "2i", 0.4508, 0.2015, 0.3636]], "relaxed_in": "r²SCAN", "starting_structure": "a measured one from the Crystallography Open Database"}, "ground_state": {"method": "r²SCAN", "program": "dft", "energy_above_hull_meV_per_atom": 0, "magnetic_order": "none"}, "notes_on_the_results": {"notes": ["We haven't compared a gradient at Hg1 and Hg2 with measurement, so the known error doesn't cover it.", "Where the asymmetry is near 1, Vzz's sign and axis say little."]}, "run_times": {"this_property": ["r²SCAN single point with electric field gradients (20 atoms, 150 k-points): 41 s on 4 vCPUs (Intel Xeon)."]}}